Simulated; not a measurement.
{"formula": "HfTeSe", "space_group": "P2_1/m", "property": "Bader charges", "method": {"name": "r²SCAN+rVV10, with Bader's analysis of the density", "program": "our DFT code", "known_error": "In our tests on over 100 crystals, our DFT code's and VASP's mean charges of an element differed by 0.01 e in the median, and by about 0.3 e at most, in perchlorates, where our DFT code's match a calculation with all the electrons."}, "notes": ["A Bader charge is not an oxidation state: in a salt it's usually smaller, and in an alloy it also counts how the atoms share the space.", "Our own script averages the atoms' charges, and gives any maximum of the density on a bond between two like atoms of a non-metal or metalloid to those atoms.", "Electrons between the atoms, as in an electride, count as an atom's unless the density has a maximum there.", "The values leave out spin–orbit coupling."], "caution": "The crystal's structure or ground state is in some doubt; see the notes after the results.", "structure": {"cell": {"a": 6.692, "b": 3.868, "c": 6.633, "beta": 91.86}, "sites": [["Hf", "2e", 0.2409, 0.25, 0.0043], ["Te", "2e", 0.592, 0.25, 0.2668], ["Se", "2e", 0.9085, 0.25, 0.7696]], "relaxed_in": "r²SCAN+rVV10", "starting_structure": "a calculated one from the Alexandria database"}, "values": {"mean_charges_e": {"Hf": 1.95, "Te": -0.9, "Se": -1.06}, "mean_basin_volumes_Å3": {"Hf": 13.9, "Te": 38.8, "Se": 33.2}}, "ground_state": {"method": "r²SCAN+rVV10", "program": "our DFT code", "energy_above_hull_meV_per_atom": 10, "magnetic_order": "none"}, "notes_on_the_results": {"notes": ["The remaining notes are on the crystal's structure and ground state.", "The ground state's bands, in r²SCAN+rVV10, touch or overlap only slightly, and that functional can close a real gap.", "Spin–orbit coupling takes the ground state's density of states at the Fermi level from 0.02 to 0.04 per eV per atom."]}, "run_times": {"this_property": ["Our DFT code, r²SCAN+rVV10 single point with Bader charges (6 atoms, 504 k-points): 22 s on 16 vCPUs (Intel Xeon)."]}}